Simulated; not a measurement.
{"formula": "BaBi3", "space_group": "Pm-3m", "property": "surface energy and work function", "of": {"face": "(1 0 0)", "termination": "half a plane of Bi, with BaBi at 2.55 Å beneath it as cut"}, "method": {"name": "r²SCAN+rVV10 on a slab", "program": "dft", "known_error": "In our r²SCAN tests, work functions were 0.2 eV too low on average and up to 0.7 (37 faces of 16 crystals), and five elements' mean surface energies within 21% of measurement; compounds' are untested."}, "notes": ["The surface stress is rough: in our test on one face of a metal, it went from 0.8 to 1.9 N/m with the mesh and the thickness.", "The cut leaves half of one plane on each side, and a face that ends in a whole plane can have very different values.", "The cut breaks 23.0 Bi–Bi (3.61 Å) and 15.3 Ba–Bi (3.61 Å) bonds per nm², for the two new faces together.", "The slab is bare and stoichiometric. A learned potential (PET-OMat) chose its cut and starting positions, from which r²SCAN+rVV10 relaxed it, with its middle held. A reconstruction may have been missed, and no other thickness was tried.", "The values leave out spin–orbit coupling.", "The remaining notes are on the crystal's structure and ground state.", "A real form can lie above another if it is made at high pressure or temperature. DFT can also misrank two forms, as r²SCAN puts rutile above anatase, and hcp Co above bcc."], "caution": "The crystal's structure or ground state is in some doubt; see the notes after the results.", "structure": {"cell": {"a": 5.108}, "sites": [["Ba", "1a", 0, 0, 0], ["Bi", "3c", 0, 0.5, 0.5]], "relaxed_in": "r²SCAN+rVV10", "starting_structure": "a calculated one from the Materials Project", "slab": {"atoms": 24, "thickness_A": 15.3, "surface_cell": {"a": 5.11, "b": 10.22, "gamma": 90.0}}}, "values": {"surface_energy_J_per_m2": 0.58, "work_function_eV": 4.09, "tensile_surface_stress_averaged_over_directions_N_per_m": -0.1, "outer_atoms_move_out_from_slab_middle_A": {"Bi": 0.11}}, "ground_state": {"method": "r²SCAN+rVV10", "program": "dft", "energy_above_hull_meV_per_atom": 47, "magnetic_order": "none"}, "notes_on_the_results": {"notes": ["The remaining notes are on the crystal's structure and ground state.", "Another structure of this formula, one built by analogy with a form of BaSb₃, in space group C2/m, lies 27 meV per atom below the crystal."]}, "run_times": {"this_property": ["The learned potential PET-OMat, first guess at the structure, which DFT may not use (4 atoms): 7 s on 4 vCPUs (Intel Xeon).", "The learned potential PET-OMat, screening and relaxations of candidate slabs, 3 runs (at most 112 atoms): from 50 s (1 face) to 95 s (9 faces) on 16 vCPUs, summing to 3.4 min.", "r²SCAN+rVV10 relaxation in a fixed cell (20 atoms, 25 k-points, cell with vacuum, 9 steps): 42 s on 4 vCPUs (AMD EPYC 9R45).", "r²SCAN+rVV10 relaxation in a fixed cell, 3 runs (cell with vacuum): from 36 s (16 atoms, 40 k-points, 5 steps) to 1.8 min (24 atoms, 32 k-points, 5 steps) on 16 vCPUs (AMD EPYC), summing to 3.9 min.", "r²SCAN+rVV10 single point, 5 runs: from 27 s (8 atoms, 858 k-points) to 87 s (20 atoms, 64 k-points, cell with vacuum) on 4 vCPUs, summing to 4.9 min.", "r²SCAN+rVV10 single point, 3 runs (cell with vacuum): from 34 s (16 atoms, 88 k-points) to 1.7 min (24 atoms, 66 k-points) on 16 vCPUs (AMD EPYC), summing to 3.4 min.", "Together these used 3.2 vCPU-hours.", "These runs were for 4 cuts of its faces together."]}}